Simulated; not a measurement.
{"material": "amorphous Sc₀.₈Er₀.₂O₁.₅ on Si", "family": "amorphous insulators on silicon, germanium and other cubic channels", "design": {"channel": "Si", "host": "Sc", "guest": "Er", "share": 0.2, "nitrogen": 0}, "what": "one periodic stack of amorphous Sc₀.₈Er₀.₂O₁.₅ and Si(001), with two interfaces", "formula": "Er9Sc37O85Si88", "method": "A stack is periodic, with two abrupt interfaces on Si(001), and has no native oxide, interlayer, hydrogen or fixed charge. The insulator has just enough extra anions to take the electrons of the faces' cut bonds. The insulator was melted and quenched between the faces by the learned potential PET-MAD, with every mass set to 25 u, under restraints that keep the channel whole, its back bonds free of anions, the anions apart and the film unpolarised. Then r²SCAN relaxed it for up to about eight steps at one k-point, with the channel's inner planes held, and lined up the two sides by the potentials at their atoms. The insulator's edges are medians over 6 cells of the glass alone, which PET-MAD quenched and r²SCAN relaxed. They are from PBE0 with 1/ε∞ of exact exchange, in one snapshot of PET-MAD's zero-point and 300 K vibrations. The channel's edges are HSE06's at r²SCAN's lattice, with the valence edge raised as spin–orbit coupling raises r²SCAN's. The code is our DFT code, but for the channel's lattice and spin–orbit shift and the glass's ε∞, which are VASP's.", "check_against_measurements": {"summary": "This method failed its check, against internal photoemission from one group on 12 channels and photoemission from seven groups on silicon. Between channels, a change in the insulator's conduction edge over the channel's valence edge was 0.68 eV off (root mean square), where 0.5 was allowed and predicting no change gives 0.70. A change of insulator was 0.69 eV off for electrons, against 0.64, and 0.87 for holes, against 0.92. Without silica, both were about twice as far off as predicting no change. Against internal photoemission, the conduction edges of insulators other than silica lay 0.5 eV too low on silicon, on average, and 0.5 eV too high on germanium. Barriers for holes were 0.7 eV too high on average, and Al₂O₃'s and HfO₂'s on silicon 0.9 to 2.3 eV too high. Nine of the alloy channels weren't compared, SiGe among them. The channel's gap, which the barrier for electrons subtracts, is unchecked, as are the density, the permittivity and the bonds.", "properties": {}}, "known_limit": "Where our DFT code holds a lanthanide's 4f shell in the core, it uses pslibrary's PAW files with an added f projector. That projector was set by agreement with VASP, so a repeat in VASP isn't wholly independent.", "caveats": ["The potential feels no long-range field, and it sets where the ions near the interface end up, and so the interface's dipole. Melting eight pairs again in r²SCAN moved their mean barriers by up to 0.7 eV, and the standard errors leave that out.", "A stack has a gap if r²SCAN gives it over 0.3 eV at its one k-point. The others are averaged in, and the mean is unsound if they are the majority.", "The learned potential treated Er as Y. DFT has Er with its 4f shell in the core, so the edges leave out any 4f levels.", "By our own rule, a cell is partly crystallised if its cations' strongest Bragg peak is over half a perfect crystal's. Glassy ones have 0.15 to 0.4 of it, and some lie between.", "The hybrid's gaps of these glasses can miss those of real films by about 2 eV either way. Silica's is 9.9 eV against a measured 8.9 (Afanas'ev and Stesmans, 2000)."], "against_photoemission": "This very pair wasn't compared. In the check's Sc₂O₃ on Si, the insulator's conduction edge over the channel's valence edge is 0.33 eV below one group's measured value, and the barrier for holes is 0.51 eV above what follows from that group's gap of the insulator. This design may miss by another amount.", "this_stack": {"electron_barrier_ev": 1.706, "hole_barrier_ev": 3.134, "r2scan_gap_at_one_k_point_ev": 1.153}, "mean_of_all_stacks": {"electron_barrier_ev": 1.636, "hole_barrier_ev": 3.205, "percent_with_a_gap": 100.0}, "partly_crystallised": false, "strongest_bragg_peak_of_the_cations": 0.263, "mean_atom_of_the_channel_faces": {"bonds_to_insulator_anions": 2.0, "bonds_to_insulator_cations": 0.0, "bonds_along_the_face": 0.0, "share_with_under_four_bonds": 0.0}, "largest_force_left_ev_angstrom": 0.137, "quench_ps": 13.8, "structure_from_learned_potential": {"lattice_angstrom": [[10.88, 0.0, 0.0], [0.0, 10.88, 0.0], [0.0, 0.0, 30.751]], "sites_fractional": [["Si", 0.9954, 0.9705, 0.44], ["Si", 0.2712, 0.271, 0.4534], ["Si", 0.9657, 0.492, 0.4426], ["Si", 0.2809, 0.7602, 0.4519], ["Si", 0.4943, 0.9676, 0.4444], ["Si", 0.765, 0.2703, 0.4447], ["Si", 0.4825, 0.4771, 0.443], ["Si", 0.787, 0.7691, 0.4367], ["Si", 0.1237, 0.3741, 0.4056], ["Si", 0.3744, 0.1217, 0.4059], ["Si", 0.1365, 0.8606, 0.3999], ["Si", 0.3743, 0.6212, 0.4012], ["Si", 0.6223, 0.369, 0.398], ["Si", 0.88, 0.1239, 0.4021], ["Si", 0.6302, 0.8704, 0.3965], ["Si", 0.8785, 0.6242, 0.392], ["Si", 0.0027, 0.2511, 0.3567], ["Si", 0.252, 0.0001, 0.3568], ["Si", 0.0076, 0.7505, 0.3523], ["Si", 0.2449, 0.499, 0.3568], ["Si", 0.4958, 0.2424, 0.3557], ["Si", 0.7522, 0.0046, 0.3548], ["Si", 0.499, 0.7453, 0.3546], ["Si", 0.7444, 0.4974, 0.3529], ["Si", 0.125, 0.125, 0.3096], ["Si", 0.375, 0.375, 0.3096], ["Si", 0.125, 0.625, 0.3096], ["Si", 0.375, 0.875, 0.3096], ["Si", 0.625, 0.125, 0.3096], ["Si", 0.875, 0.375, 0.3096], ["Si", 0.625, 0.625, 0.3096], ["Si", 0.875, 0.875, 0.3096], ["Si", 0.0, 0.0, 0.2653], ["Si", 0.25, 0.25, 0.2653], ["Si", 0.0, 0.5, 0.2653], ["Si", 0.25, 0.75, 0.2653], ["Si", 0.5, 0.0, 0.2653], ["Si", 0.75, 0.25, 0.2653], ["Si", 0.5, 0.5, 0.2653], ["Si", 0.75, 0.75, 0.2653], ["Si", 0.125, 0.375, 0.2211], ["Si", 0.375, 0.125, 0.2211], ["Si", 0.125, 0.875, 0.2211], ["Si", 0.375, 0.625, 0.2211], ["Si", 0.625, 0.375, 0.2211], ["Si", 0.875, 0.125, 0.2211], ["Si", 0.625, 0.875, 0.2211], ["Si", 0.875, 0.625, 0.2211], ["Si", 0.0, 0.25, 0.1769], ["Si", 0.25, 0.0, 0.1769], ["Si", 0.0, 0.75, 0.1769], ["Si", 0.25, 0.5, 0.1769], ["Si", 0.5, 0.25, 0.1769], ["Si", 0.75, 0.0, 0.1769], ["Si", 0.5, 0.75, 0.1769], ["Si", 0.75, 0.5, 0.1769], ["Si", 0.125, 0.125, 0.1327], ["Si", 0.375, 0.375, 0.1327], ["Si", 0.125, 0.625, 0.1327], ["Si", 0.375, 0.875, 0.1327], ["Si", 0.625, 0.125, 0.1327], ["Si", 0.875, 0.375, 0.1327], ["Si", 0.625, 0.625, 0.1327], ["Si", 0.875, 0.875, 0.1327], ["Si", 0.007, 0.9955, 0.0885], ["Si", 0.2455, 0.255, 0.0889], ["Si", 0.9986, 0.5019, 0.0855], ["Si", 0.2506, 0.752, 0.0854], ["Si", 0.5003, 0.0019, 0.0879], ["Si", 0.748, 0.2529, 0.0882], ["Si", 0.4946, 0.5067, 0.0882], ["Si", 0.7555, 0.7459, 0.0891], ["Si", 0.1248, 0.3771, 0.0411], ["Si", 0.3751, 0.1356, 0.0458], ["Si", 0.1352, 0.883, 0.0387], ["Si", 0.3781, 0.632, 0.0394], ["Si", 0.62, 0.3826, 0.045], ["Si", 0.881, 0.1253, 0.0481], ["Si", 0.6338, 0.8743, 0.0472], ["Si", 0.876, 0.629, 0.0393], ["Si", 0.0165, 0.2242, 0.0003], ["Si", 0.2462, 0.0406, 0.9952], ["Si", 0.9808, 0.7832, 0.9965], ["Si", 0.2672, 0.4858, 0.9965], ["Si", 0.4743, 0.2801, 0.0004], ["Si", 0.7743, 0.9857, 0.0047], ["Si", 0.5316, 0.7457, 0.9984], ["Si", 0.7192, 0.5238, 0.9986], ["O", 0.19, 0.402, 0.7922], ["O", 0.9633, 0.0898, 0.6411], ["Er", 0.789, 0.7408, 0.7894], ["Sc", 0.0314, 0.4527, 0.6948], ["O", 0.7329, 0.8841, 0.5481], ["O", 0.9644, 0.1245, 0.7248], ["Sc", 0.7272, 0.0628, 0.524], ["O", 0.2869, 0.2957, 0.6403], ["O", 0.6258, 0.6338, 0.9825], ["O", 0.3729, 0.3815, 0.9836], ["O", 0.1783, 0.2782, 0.875], ["O", 0.777, 0.2574, 0.6172], ["Er", 0.6712, 0.9257, 0.6263], ["Sc", 0.5884, 0.4061, 0.6977], ["O", 0.8448, 0.8297, 0.6429], ["O", 0.2599, 0.9271, 0.5839], ["O", 0.113, 0.0437, 0.8924], ["O", 0.2439, 0.7153, 0.501], ["Sc", 0.5961, 0.2594, 0.5944], ["O", 0.3649, 0.8786, 0.8201], ["Sc", 0.517, 0.0149, 0.9427], ["Sc", 0.9328, 0.956, 0.6874], ["O", 0.1854, 0.1107, 0.7948], ["O", 0.9768, 0.4914, 0.8826], ["Sc", 0.5037, 0.2834, 0.7909], ["O", 0.4242, 0.327, 0.7299], ["Sc", 0.7192, 0.0871, 0.8519], ["O", 0.0045, 0.8236, 0.5612], ["O", 0.5474, 0.2747, 0.6547], ["O", 0.4084, 0.6139, 0.5913], ["Sc", 0.2917, 0.5148, 0.6288], ["O", 0.5723, 0.0044, 0.881], ["Sc", 0.2925, 0.402, 0.8473], ["Sc", 0.7356, 0.2463, 0.9516], ["O", 0.0819, 0.0116, 0.4791], ["O", 0.226, 0.2339, 0.5012], ["O", 0.9548, 0.6158, 0.6737], ["O", 0.9468, 0.413, 0.7492], ["O", 0.8828, 0.8746, 0.4578], ["Sc", 0.8315, 0.4479, 0.6139], ["O", 0.7487, 0.4442, 0.9543], ["O", 0.0751, 0.7784, 0.866], ["Sc", 0.4791, 0.6962, 0.7045], ["O", 0.9439, 0.2842, 0.818], ["O", 0.686, 0.9471, 0.8003], ["O", 0.2276, 0.4425, 0.5718], ["O", 0.7242, 0.2601, 0.7212], ["Er", 0.0679, 0.5318, 0.5487], ["Sc", 0.0169, 0.4808, 0.812], ["O", 0.7434, 0.026, 0.6871], ["O", 0.9324, 0.2487, 0.9567], ["O", 0.7626, 0.265, 0.8893], ["O", 0.8803, 0.8943, 0.9831], ["O", 0.8512, 0.3951, 0.4573], ["O", 0.7148, 0.5188, 0.6611], ["O", 0.2014, 0.5414, 0.9545], ["O", 0.6246, 0.4319, 0.7632], ["O", 0.4334, 0.2036, 0.565], ["Er", 0.0854, 0.9994, 0.5471], ["O", 0.4466, 0.018, 0.6386], ["O", 0.6073, 0.7475, 0.6538], ["O", 0.1267, 0.1299, 0.9852], ["O", 0.1648, 0.8485, 0.7682], ["Sc", 0.5456, 0.5736, 0.794], ["O", 0.4878, 0.0921, 0.7416], ["O", 0.8113, 0.5276, 0.8146], ["O", 0.1517, 0.3119, 0.7136], ["O", 0.5766, 0.9839, 0.489], ["Sc", 0.1043, 0.6131, 0.906], ["Sc", 0.0683, 0.2294, 0.7661], ["Sc", 0.2892, 0.4493, 0.7376], ["O", 0.6751, 0.2018, 0.8017], ["O", 0.8745, 0.0249, 0.8753], ["Sc", 0.2662, 0.2712, 0.5658], ["O", 0.3797, 0.3761, 0.4587], ["Sc", 0.1286, 0.2012, 0.6594], ["O", 0.974, 0.3401, 0.649], ["O", 0.3975, 0.6046, 0.7569], ["O", 0.71, 0.2357, 0.4925], ["O", 0.0242, 0.7493, 0.9474], ["O", 0.3517, 0.8276, 0.7008], ["O", 0.6297, 0.0776, 0.5785], ["O", 0.9248, 0.387, 0.5587], ["O", 0.7072, 0.0556, 0.964], ["O", 0.2458, 0.0746, 0.6894], ["O", 0.196, 0.5507, 0.6922], ["Sc", 0.2771, 0.9251, 0.6533], ["O", 0.4735, 0.8399, 0.5614], ["Sc", 0.8405, 0.1987, 0.6764], ["Sc", 0.7899, 0.3492, 0.7762], ["O", 0.9815, 0.5712, 0.4871], ["Sc", 0.779, 0.6928, 0.685], ["Er", 0.0936, 0.7236, 0.7223], ["O", 0.6523, 0.6869, 0.7408], ["Sc", 0.9388, 0.2163, 0.5852], ["O", 0.3981, 0.8572, 0.4616], ["Er", 0.7209, 0.4905, 0.5154], ["Sc", 0.2529, 0.1193, 0.8554], ["Sc", 0.6652, 0.0791, 0.7463], ["Er", 0.7854, 0.4698, 0.8814], ["O", 0.5068, 0.8369, 0.9582], ["O", 0.0569, 0.6397, 0.7863], ["O", 0.124, 0.1716, 0.5873], ["O", 0.2233, 0.5786, 0.8576], ["Sc", 0.5928, 0.7891, 0.5187], ["O", 0.3931, 0.2193, 0.8355], ["O", 0.5501, 0.5356, 0.4849], ["Sc", 0.436, 0.0214, 0.5746], ["O", 0.5427, 0.2185, 0.9583], ["O", 0.4604, 0.5348, 0.6701], ["Sc", 0.0086, 0.7408, 0.6213], ["Sc", 0.3056, 0.7456, 0.5633], ["Er", 0.306, 0.98, 0.7581], ["Sc", 0.1958, 0.7428, 0.82], ["O", 0.905, 0.6126, 0.5836], ["O", 0.7455, 0.7015, 0.4821], ["Sc", 0.5796, 0.5952, 0.6117], ["O", 0.4693, 0.4423, 0.829], ["O", 0.8888, 0.8016, 0.7306], ["Sc", 0.0026, 0.91, 0.9011], ["O", 0.6205, 0.7087, 0.8333], ["O", 0.0922, 0.8588, 0.6667], ["O", 0.1711, 0.6582, 0.6021], ["O", 0.8998, 0.0891, 0.543], ["O", 0.3331, 0.0284, 0.9526], ["Er", 0.9905, 0.2109, 0.8848], ["Sc", 0.5396, 0.872, 0.8358], ["Sc", 0.4055, 0.1867, 0.6802], ["O", 0.6736, 0.659, 0.5573], ["O", 0.6542, 0.4327, 0.5789], ["Sc", 0.8509, 0.7491, 0.5397]]}, "structure_after_r2scan": {"lattice_angstrom": [[10.88, 0.0, 0.0], [0.0, 10.88, 0.0], [0.0, 0.0, 30.751]], "sites_fractional": [["Si", 0.9895, 0.9746, 0.4403], ["Si", 0.2671, 0.2734, 0.4504], ["Si", 0.9666, 0.49, 0.442], ["Si", 0.2765, 0.7649, 0.45], ["Si", 0.4908, 0.97, 0.4413], ["Si", 0.7602, 0.2772, 0.445], ["Si", 0.4781, 0.4778, 0.4411], ["Si", 0.7833, 0.7696, 0.4378], ["Si", 0.1205, 0.3733, 0.4039], ["Si", 0.3716, 0.1238, 0.4047], ["Si", 0.1326, 0.8661, 0.4], ["Si", 0.3693, 0.6228, 0.4006], ["Si", 0.6203, 0.3715, 0.3971], ["Si", 0.8758, 0.1282, 0.4028], ["Si", 0.6284, 0.8698, 0.3959], ["Si", 0.8772, 0.6254, 0.3931], ["Si", 0.0005, 0.2499, 0.3559], ["Si", 0.2511, 0.0003, 0.3559], ["Si", 0.0067, 0.7507, 0.3525], ["Si", 0.2437, 0.4983, 0.3558], ["Si", 0.4955, 0.243, 0.355], ["Si", 0.7524, 0.0045, 0.3548], ["Si", 0.4973, 0.7445, 0.3541], ["Si", 0.7453, 0.4983, 0.3528], ["Si", 0.125, 0.125, 0.3096], ["Si", 0.375, 0.375, 0.3096], ["Si", 0.125, 0.625, 0.3096], ["Si", 0.375, 0.875, 0.3096], ["Si", 0.625, 0.125, 0.3096], ["Si", 0.875, 0.375, 0.3096], ["Si", 0.625, 0.625, 0.3096], ["Si", 0.875, 0.875, 0.3096], ["Si", 0.0, 0.0, 0.2653], ["Si", 0.25, 0.25, 0.2653], ["Si", 0.0, 0.5, 0.2653], ["Si", 0.25, 0.75, 0.2653], ["Si", 0.5, 0.0, 0.2653], ["Si", 0.75, 0.25, 0.2653], ["Si", 0.5, 0.5, 0.2653], ["Si", 0.75, 0.75, 0.2653], ["Si", 0.125, 0.375, 0.2211], ["Si", 0.375, 0.125, 0.2211], ["Si", 0.125, 0.875, 0.2211], ["Si", 0.375, 0.625, 0.2211], ["Si", 0.625, 0.375, 0.2211], ["Si", 0.875, 0.125, 0.2211], ["Si", 0.625, 0.875, 0.2211], ["Si", 0.875, 0.625, 0.2211], ["Si", 0.0, 0.25, 0.1769], ["Si", 0.25, 0.0, 0.1769], ["Si", 0.0, 0.75, 0.1769], ["Si", 0.25, 0.5, 0.1769], ["Si", 0.5, 0.25, 0.1769], ["Si", 0.75, 0.0, 0.1769], ["Si", 0.5, 0.75, 0.1769], ["Si", 0.75, 0.5, 0.1769], ["Si", 0.125, 0.125, 0.1327], ["Si", 0.375, 0.375, 0.1327], ["Si", 0.125, 0.625, 0.1327], ["Si", 0.375, 0.875, 0.1327], ["Si", 0.625, 0.125, 0.1327], ["Si", 0.875, 0.375, 0.1327], ["Si", 0.625, 0.625, 0.1327], ["Si", 0.875, 0.875, 0.1327], ["Si", 0.0064, 0.9953, 0.0884], ["Si", 0.244, 0.255, 0.0888], ["Si", 0.9981, 0.5016, 0.0854], ["Si", 0.2496, 0.7518, 0.0852], ["Si", 0.4997, 0.002, 0.088], ["Si", 0.7477, 0.2524, 0.0883], ["Si", 0.4933, 0.5072, 0.0879], ["Si", 0.7557, 0.7451, 0.0891], ["Si", 0.1209, 0.3748, 0.0404], ["Si", 0.3716, 0.1328, 0.0458], ["Si", 0.1319, 0.8814, 0.038], ["Si", 0.3743, 0.6303, 0.0386], ["Si", 0.619, 0.3804, 0.045], ["Si", 0.8779, 0.1232, 0.0477], ["Si", 0.6306, 0.8716, 0.0478], ["Si", 0.875, 0.6276, 0.0382], ["Si", 0.0134, 0.2206, 0.9995], ["Si", 0.2406, 0.0378, 0.9952], ["Si", 0.9786, 0.7823, 0.9952], ["Si", 0.2631, 0.4825, 0.996], ["Si", 0.4695, 0.2793, 0.0013], ["Si", 0.7711, 0.981, 0.0051], ["Si", 0.5294, 0.743, 0.9987], ["Si", 0.7166, 0.5223, 0.9985], ["O", 0.1499, 0.3837, 0.7969], ["O", 0.9448, 0.1083, 0.645], ["Er", 0.7331, 0.7715, 0.7878], ["Sc", 0.0033, 0.4703, 0.7], ["O", 0.7073, 0.8934, 0.5498], ["O", 0.9195, 0.1254, 0.7303], ["Sc", 0.7076, 0.0701, 0.524], ["O", 0.2635, 0.3084, 0.6401], ["O", 0.6226, 0.6312, 0.9822], ["O", 0.3705, 0.3803, 0.9828], ["O", 0.1573, 0.255, 0.8786], ["O", 0.7552, 0.2647, 0.6179], ["Er", 0.6499, 0.937, 0.6262], ["Sc", 0.5654, 0.418, 0.6977], ["O", 0.8214, 0.8415, 0.6423], ["O", 0.2381, 0.9372, 0.5827], ["O", 0.093, 0.019, 0.8882], ["O", 0.2396, 0.7271, 0.4998], ["Sc", 0.5741, 0.2684, 0.5942], ["O", 0.3374, 0.944, 0.8229], ["Sc", 0.5094, 0.0145, 0.9456], ["Sc", 0.9056, 0.9641, 0.6907], ["O", 0.1522, 0.111, 0.794], ["O", 0.9704, 0.4812, 0.8825], ["Sc", 0.4698, 0.2875, 0.7886], ["O", 0.3915, 0.3397, 0.7286], ["Sc", 0.7012, 0.0973, 0.8532], ["O", 0.9826, 0.8316, 0.5627], ["O", 0.5232, 0.2871, 0.6542], ["O", 0.387, 0.6175, 0.5894], ["Sc", 0.2713, 0.5142, 0.6284], ["O", 0.5592, 0.0138, 0.8831], ["Sc", 0.2587, 0.3846, 0.85], ["Sc", 0.7286, 0.2407, 0.9569], ["O", 0.0705, 0.0132, 0.4812], ["O", 0.2167, 0.2378, 0.498], ["O", 0.9438, 0.6389, 0.6787], ["O", 0.9133, 0.4083, 0.7516], ["O", 0.8767, 0.8787, 0.4566], ["Sc", 0.8081, 0.4536, 0.615], ["O", 0.7455, 0.442, 0.9539], ["O", 0.0218, 0.752, 0.8574], ["Sc", 0.4536, 0.7044, 0.7005], ["O", 0.9133, 0.2864, 0.8232], ["O", 0.6521, 0.957, 0.7984], ["O", 0.2016, 0.4477, 0.571], ["O", 0.6914, 0.2701, 0.7218], ["Er", 0.0424, 0.5381, 0.5514], ["Sc", 0.9872, 0.4799, 0.8116], ["O", 0.7145, 0.0397, 0.6847], ["O", 0.9281, 0.2423, 0.9556], ["O", 0.7495, 0.2496, 0.8932], ["O", 0.8751, 0.8906, 0.9816], ["O", 0.8467, 0.4011, 0.4582], ["O", 0.6978, 0.5292, 0.6625], ["O", 0.1964, 0.5325, 0.9528], ["O", 0.5939, 0.4451, 0.7635], ["O", 0.4098, 0.2122, 0.5663], ["Er", 0.0629, 0.0046, 0.548], ["O", 0.4218, 0.0265, 0.6387], ["O", 0.5845, 0.7604, 0.6521], ["O", 0.1232, 0.1278, 0.9833], ["O", 0.1557, 0.843, 0.7671], ["Sc", 0.5011, 0.5853, 0.7915], ["O", 0.4595, 0.1039, 0.7404], ["O", 0.7878, 0.522, 0.8191], ["O", 0.1183, 0.3196, 0.7164], ["O", 0.5683, 0.99, 0.4868], ["Sc", 0.0902, 0.6045, 0.9064], ["Sc", 0.0317, 0.2325, 0.7689], ["Sc", 0.2514, 0.453, 0.7442], ["O", 0.6453, 0.2107, 0.8027], ["O", 0.853, 0.0147, 0.8717], ["Sc", 0.2418, 0.2776, 0.5619], ["O", 0.3767, 0.3762, 0.4574], ["Sc", 0.1071, 0.2224, 0.6596], ["O", 0.9489, 0.3596, 0.6518], ["O", 0.357, 0.6221, 0.7528], ["O", 0.7008, 0.2433, 0.4924], ["O", 0.0199, 0.7488, 0.9451], ["O", 0.3102, 0.8215, 0.6932], ["O", 0.6068, 0.0868, 0.5783], ["O", 0.9011, 0.395, 0.5592], ["O", 0.701, 0.0511, 0.9651], ["O", 0.2205, 0.0893, 0.6895], ["O", 0.1822, 0.5423, 0.6891], ["Sc", 0.2488, 0.9436, 0.6505], ["O", 0.4521, 0.8488, 0.5591], ["Sc", 0.816, 0.2105, 0.6783], ["Sc", 0.7539, 0.3586, 0.779], ["O", 0.0, 0.5643, 0.4858], ["Sc", 0.7571, 0.7074, 0.6857], ["Er", 0.1267, 0.7273, 0.7132], ["O", 0.6141, 0.6958, 0.7392], ["Sc", 0.9167, 0.2225, 0.5859], ["O", 0.3988, 0.8568, 0.459], ["Er", 0.7067, 0.4975, 0.5162], ["Sc", 0.2367, 0.0977, 0.8535], ["Sc", 0.6394, 0.0911, 0.7451], ["Er", 0.786, 0.4453, 0.8835], ["O", 0.5037, 0.8342, 0.9583], ["O", 0.0726, 0.6066, 0.7707], ["O", 0.1014, 0.1791, 0.5863], ["O", 0.2006, 0.5765, 0.8558], ["Sc", 0.5717, 0.7973, 0.5167], ["O", 0.3646, 0.2212, 0.8344], ["O", 0.5445, 0.5369, 0.4833], ["Sc", 0.4157, 0.0298, 0.5743], ["O", 0.5365, 0.2148, 0.9594], ["O", 0.4456, 0.5452, 0.6672], ["Sc", 0.9875, 0.7501, 0.6231], ["Sc", 0.2857, 0.7514, 0.5627], ["Er", 0.2715, 0.9974, 0.7575], ["Sc", 0.1536, 0.7203, 0.8146], ["O", 0.8816, 0.6195, 0.5867], ["O", 0.7434, 0.7046, 0.4844], ["Sc", 0.5574, 0.6048, 0.6105], ["O", 0.4105, 0.4471, 0.8179], ["O", 0.8353, 0.8245, 0.7316], ["Sc", 0.9758, 0.8915, 0.8959], ["O", 0.5666, 0.7281, 0.828], ["O", 0.0682, 0.8725, 0.6674], ["O", 0.1493, 0.6658, 0.6034], ["O", 0.8797, 0.0919, 0.5451], ["O", 0.3246, 0.0213, 0.9521], ["Er", 0.9759, 0.1894, 0.8857], ["Sc", 0.5051, 0.8977, 0.8368], ["Sc", 0.3826, 0.1984, 0.6802], ["O", 0.6504, 0.6666, 0.5563], ["O", 0.6343, 0.4417, 0.5789], ["Sc", 0.8243, 0.7593, 0.5445]]}, "definitions": "The barrier for holes is the channel's valence edge less the insulator's, and that for electrons is the insulator's conduction edge less the channel's. By our own rule, the glass's valence edge passes over one filled level for every 20 anions, which in oxides usually puts it 0.2 to 0.7 eV under the highest, and with nitrogen can put it further. Its conduction edge passes over up to as many empty levels that are spread over fewer than ten atoms.", "run_times": ["r²SCAN and HSE06 on the channel's crystal in our DFT code (8 atoms): 26 s on 16 vCPUs (Intel Xeon).", "melt, quench and vibrations of the glass with PET-MAD, 6 runs (100 atoms): 1,855 to 2,934 s each on 4 vCPUs (AMD EPYC).", "r²SCAN relaxation of the glass in our DFT code, 6 runs (100 atoms): 151 to 517 s each on 16 vCPUs (AMD EPYC, Intel Xeon).", "levels of the glass in our DFT code, once with HSE06 and twice with dielectric-dependent PBE0, 6 runs (100 atoms): 275 to 512 s each on 16 vCPUs (AMD EPYC, Intel Xeon).", "melt and quench of the insulator on the channel with PET-MAD, 10 runs (219 atoms): 713 to 1,562 s each on 16 vCPUs (AMD EPYC, Intel Xeon).", "r²SCAN relaxation of the stack in our DFT code, 10 runs (219 atoms): 120 to 293 s each on 16 vCPUs (AMD EPYC, Intel Xeon)."]}